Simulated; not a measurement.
{"formula": "CsSrGaSe3", "space_group": "Cmcm", "property": "spin–orbit splittings at the band edges", "method": {"name": "r²SCAN with spin–orbit coupling", "program": "dft", "known_error": "In our tests on 11 semiconductors with no atom heavier than tellurium, r²SCAN's split-off energies were typically 5% under the measured ones (in Carrier and Wei, arXiv:cond-mat/0403409), while its gaps are usually too narrow, and its spin splittings have had only one test against measurement (Sakano et al., arXiv:1205.3005)."}, "notes": ["The bands, and so the gap, were made self-consistent with spin–orbit coupling, with no atom moved.", "The crystal has an inversion, which with time reversal keeps every level twofold, so no band's spins are split.", "The remaining notes are on the crystal's structure and ground state.", "The gap in r²SCAN+rVV10 is typically 20 to 30% too narrow, by our tests."], "values": {"r²SCAN_gap_without_the_coupling_eV": 1.59, "r²SCAN_gap_with_the_coupling_eV": 1.56, "valence_top_at": "Γ", "conduction_bottom_at": "Γ", "valence_spin_splitting_meV": 0, "valence_spin_splitting_coefficient_α_eV_Å": 0, "conduction_spin_splitting_meV": 0, "conduction_spin_splitting_coefficient_α_eV_Å": 0}, "structure": {"cell": {"a": 4.232, "b": 15.849, "c": 11.868}, "sites": [["Cs", "4c", 0, 0.2661, 0.25], ["Sr", "4a", 0, 0, 0], ["Ga", "4c", 0, 0.551, 0.25], ["Se", "4c", 0, 0.9542, 0.25], ["Se", "8f", 0, 0.3725, 0.5798]], "relaxed_in": "r²SCAN+rVV10", "starting_structure": "a calculated one from the Open Quantum Materials Database"}, "ground_state": {"method": "r²SCAN+rVV10", "program": "dft", "energy_above_hull_meV_per_atom": 71, "magnetic_order": "none"}, "notes_on_the_results": {"notes": ["Without the coupling, neither edge is a threefold level that lies clear of the other bands, so no split-off energy is given."]}, "run_times": {"this_property": ["r²SCAN single point, 2 runs (12 atoms): 17 s (24 k-points) and 30 s (120 k-points) on 4 vCPUs (Intel Xeon).", "r²SCAN single point with band energies (12 atoms, 24 k-points, bands at 49 k-points): 15 s on 16 vCPUs (Intel Xeon).", "r²SCAN single point with band energies (12 atoms, 24 k-points, bands at 4 k-points): 18 s on 4 vCPUs (Intel Xeon).", "r²SCAN+SOC single point with band energies (12 atoms, 24 k-points, with a search for the band edges over many further k-points): 17 s on 16 vCPUs (Intel Xeon).", "Together these used 13 vCPU-minutes."]}}